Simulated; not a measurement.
{"formula": "Rb2PdI6", "space_group": "Fm-3m", "property": "band gap", "method": {"name": "HSE06, without phonons or spin–orbit coupling, but for the values that name the coupling", "program": "dft", "known_error": "In our tests on nine compounds of Pd, Pt or Ir without moments, none an oxide, fluoride or chloride, HSE06 missed the measured gap by 0.3 eV on average, either way."}, "notes": ["The change that spin–orbit coupling makes to the gap is from HSE06 made self-consistent with it."], "caution": "Some of these results are doubtful; see the notes after them.", "values": {"band_gap_eV": 0.38, "gap_type": "indirect, but nearly direct", "valence_top_at": "Γ", "conduction_bottom_at": "X", "least_direct_gap_eV": 0.41, "least_direct_gap_at": "X", "band_gap_with_spin_orbit_eV": 0.33, "gap_type_with_spin_orbit": "indirect", "least_direct_gap_with_spin_orbit_eV": 0.52}, "structure": {"cell": {"a": 11.13}, "sites": [["Rb", "8c", 0.25, 0.25, 0.25], ["Pd", "4a", 0, 0, 0], ["I", "24e", 0.2423, 0, 0]], "relaxed_in": "r²SCAN+rVV10", "starting_structure": "a measured one from the Crystallography Open Database"}, "ground_state": {"method": "r²SCAN+rVV10", "program": "dft", "energy_above_hull_meV_per_atom": 0, "band_gap_eV": 0.0, "band_gap_with_spin_orbit_eV": 0.0, "magnetic_order": "none"}, "notes_on_the_results": {"notes": ["In so narrow a gap the coupling may have inverted the bands, which this calculation doesn't check.", "The remaining notes are on the crystal's structure and ground state.", "The ground state's bands, in r²SCAN+rVV10, touch or overlap only slightly, and that functional can close a real gap.", "Spin–orbit coupling takes the ground state's density of states at the Fermi level from 0.16 to 0.08 per eV per atom."]}, "run_times": {"this_property": ["HSE06 single point with band energies, 4 runs (9 atoms): from 22 s (3×3×3 k-mesh, bands at 3 k-points) to 42 s (4×4×4 k-mesh, bands at 3 k-points) on 16 vCPUs (AMD EPYC), summing to 2.2 min.", "HSE06 single point, 2 runs (9 atoms): 18 s (3×3×3 k-mesh) and 33 s (4×4×4 k-mesh) on 16 vCPUs (AMD EPYC).", "HSE06+SOC single point with band energies, 2 runs (9 atoms, 3×3×3 k-mesh): 83 s (bands at 1 k-point) and 93 s (bands at 3 k-points) on 32 vCPUs (AMD EPYC).", "Together these used 2.4 vCPU-hours."]}}